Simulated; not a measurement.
{"formula": "ThH2S", "space_group": "Pmmn", "property": "band gap", "method": {"name": "HSE06, without phonons or spin–orbit coupling, but for the values that name the coupling", "program": "dft", "known_error": "In our tests on 150 semiconductors to which it gave 1 to 4 eV, HSE06 missed the measured gap by 0.3 eV on average, and was up to about 1 eV too narrow in ionic ones."}, "notes": ["The change that spin–orbit coupling makes to the gap is from HSE06 made self-consistent with it.", "In our tests on 16 gaps under 4 eV, HSE06 with the coupling was 0.2 eV narrower than measured on average, and it can be 1 eV narrower in an ionic crystal.", "Coordinates of k are in the reciprocal axes of the conventional cell."], "structure": {"origin_choice": 2, "cell": {"a": 3.93, "b": 5.547, "c": 5.259}, "sites": [["Th", "2a", 0.25, 0.25, 0.2052], ["H", "4e", 0.25, 0.5487, 0.8989], ["S", "2b", 0.25, 0.75, 0.3951]], "relaxed_in": "r²SCAN", "starting_structure": "a calculated one from the Alexandria database"}, "values": {"band_gap_eV": 2.64, "gap_type": "direct", "valence_top_at": "zone-boundary point k = (0, 0, 0.5)", "conduction_bottom_at": "zone-boundary point k = (0, 0, 0.5)", "least_direct_gap_eV": 2.64, "band_gap_with_spin_orbit_eV": 2.58, "least_direct_gap_with_spin_orbit_eV": 2.58}, "ground_state": {"method": "r²SCAN", "program": "dft", "energy_above_hull_meV_per_atom": 0, "band_gap_eV": 2.3, "band_gap_with_spin_orbit_eV": 2.23, "magnetic_order": "none"}, "run_times": {"this_property": ["HSE06 single point with band energies, 2 runs (8 atoms): 7 s (72 k-points, bands at 6 k-points) and 7 s (54 k-points, bands at 2 k-points) on 16 vCPUs (AMD EPYC).", "HSE06+SOC single point with band energies (8 atoms, 54 k-points, bands at 2 k-points): 41 s on 16 vCPUs (AMD EPYC).", "Together these used 15 vCPU-minutes."]}}